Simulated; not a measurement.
{"material": "amorphous Ge₂₉Si₁₃Te₄₂Se₁₆", "nominal_atomic_percent": {"Ge": 29.0, "Se": 16.0, "Si": 13.0, "Te": 42.0}, "how_its_cells_were_made": "A learned potential (a NEP) cooled 6 melts of about 100 atoms (starting temperature 1200 K) at 0.7 K/ps, under 0.3 GPa, and another, PET-MAD, annealed them. VASP, in r²SCAN+rVV10 without spin, then relaxed each glass's atoms and volume at 0 K. The melts were cooled under a load, which was chosen to bring six trial glasses near their measured densities. So fast a quench leaves more disorder than a real glass has, and the composition may really crystallise or unmix.", "cell": "Number 4 of 6. One cell's values scatter about the glass's.", "atoms_in_the_cell": {"Ge": 29, "Se": 16, "Si": 13, "Te": 42}, "structure": {"method": "A learned potential's quench, last relaxed in r²SCAN+rVV10 by our DFT code.", "cubic_cell_side_angstrom": 14.679, "positions_angstrom": {"Ge": [[1.2, 9.04, 9.54], [10.69, 14.44, 8.16], [2.72, 1.38, 7.13], [5.26, 14.3, 5.21], [0.37, 3.91, 6.85], [2.63, 9.51, 12.76], [11.38, 8.22, 0.62], [6.14, 6.08, 0.24], [10.22, 7.34, 2.69], [8.95, 2.55, 3.49], [3.65, 5.46, 0.54], [9.51, 9.73, 12.89], [6.32, 11.32, 14.24], [7.69, 13.76, 5.87], [4.02, 6.24, 10.44], [3.51, 11.87, 3.52], [7.73, 7.28, 1.96], [11.4, 5.22, 12.6], [1.85, 12.58, 5.24], [0.91, 0.97, 14.25], [9.09, 11.26, 7.18], [4.2, 1.79, 0.04], [11.74, 3.17, 9.22], [0.8, 7.74, 13.95], [12.3, 13.17, 4.48], [6.53, 3.52, 11.65], [6.41, 2.39, 13.87], [4.11, 3.2, 6.31], [13.43, 0.37, 5.84]], "Se": [[10.32, 9.0, 4.41], [2.7, 1.58, 12.85], [1.74, 14.13, 1.23], [8.52, 11.73, 4.92], [10.71, 2.89, 13.5], [13.81, 5.52, 8.14], [13.36, 10.67, 13.69], [4.77, 10.34, 4.86], [11.24, 12.13, 7.8], [10.57, 13.14, 13.75], [12.17, 8.6, 7.5], [7.39, 9.64, 2.13], [2.27, 10.78, 1.8], [4.74, 9.17, 14.12], [5.14, 13.32, 2.44], [10.79, 11.29, 1.93]], "Si": [[5.45, 3.96, 8.16], [8.44, 3.14, 10.12], [13.81, 7.26, 6.66], [3.76, 9.09, 1.55], [11.1, 10.9, 14.38], [13.18, 9.86, 11.56], [10.81, 13.53, 1.32], [11.22, 5.59, 3.95], [12.9, 2.35, 13.23], [3.96, 14.16, 0.59], [5.47, 9.0, 3.16], [10.27, 7.87, 6.39], [4.56, 12.84, 13.37]], "Te": [[13.65, 6.57, 4.21], [2.76, 12.06, 7.64], [13.26, 0.3, 8.49], [5.79, 6.4, 8.22], [13.12, 6.28, 0.22], [12.92, 14.53, 2.19], [9.99, 5.38, 6.14], [4.34, 14.28, 8.08], [5.72, 2.18, 4.58], [3.77, 9.1, 10.31], [13.31, 2.91, 5.17], [2.24, 7.13, 1.96], [14.45, 11.22, 9.85], [1.41, 8.37, 7.03], [14.41, 3.09, 0.46], [7.38, 10.77, 11.86], [9.33, 7.29, 13.86], [14.42, 7.61, 11.24], [4.35, 3.08, 10.28], [14.32, 11.38, 4.93], [8.43, 8.82, 7.81], [2.28, 5.66, 13.0], [10.87, 9.53, 10.7], [5.75, 14.34, 11.66], [6.33, 6.16, 12.08], [7.51, 2.54, 7.84], [2.36, 12.15, 12.41], [9.85, 5.2, 10.03], [5.94, 6.67, 3.96], [13.53, 3.83, 11.26], [7.62, 0.11, 13.7], [10.15, 1.21, 10.53], [9.91, 0.66, 5.76], [2.37, 4.9, 5.43], [7.69, 3.98, 0.78], [8.76, 0.14, 2.21], [13.69, 14.66, 12.81], [1.25, 2.5, 8.89], [11.26, 3.49, 2.57], [3.2, 3.3, 1.89], [1.4, 0.47, 5.03], [7.56, 12.94, 8.4]]}}, "density": {"method": "The volume that VASP's r²SCAN+rVV10 gave after the learned potential's quench.", "known_error": "It was about 4% under the measured density in 32 chalcogenide glasses and films.", "g_per_cm3": 4.77}, "thermal_conductivity": {"method": "Calculated by the harmonic theory of Allen and Feldman, in r²SCAN+rVV10 without spin, by our plane-wave PAW DFT code. That relaxed the cell's atoms again at its volume, to 0.003 eV/Å, and found its force constants by perturbation theory, at 300 eV and Γ. They were interpolated to 4×4×4 wavevectors. The long-ranged forces of the Born charges are left out in this cell, where the filled and empty levels at that k-point, which may be a defect's, lie within 0.5 eV, and the levels there are smeared by 0.05 eV. A mode's diffusivity sums its couplings to the others by the heat flux, and we gave that sum's delta function a Gaussian's standard deviation of 0.36 meV, which is four spacings of the lower half of the modes. The modes have Bose–Einstein statistics, and the structure is frozen at every temperature. Anharmonicity, the long free paths of sound waves, any electrons' heat and a film's interfaces are left out.", "known_error": "It usually reads low, and it failed its check on changes. For about 35 chalcogenide glasses and films at room temperature, it gave a median of about 0.75 of the measured value, and 0.6 to 1.15 for eight in ten. Most bulk selenides read about 0.7, as did Ge₂Sb₂Te₅, the best-measured film, while one laboratory's films and two Te-rich glasses mostly read high. It followed the changes among bulk Ge–Ga–Se glasses, but among like tellurides it did worse than assuming none. Other temperatures are unchecked, and many such glasses soften or crystallise below 600 K.", "at_300_k_w_per_m_k": 0.142, "along_x_y_and_z_at_300_k_w_per_m_k": [0.155, 0.151, 0.119], "by_temperature_w_per_m_k": {"100 K": 0.132, "150 K": 0.138, "200 K": 0.14, "250 K": 0.141, "300 K": 0.142, "400 K": 0.142, "500 K": 0.142, "600 K": 0.143}}, "run_times": ["r²SCAN+rVV10 relaxation, perturbation theory and Allen–Feldman sums in our DFT code (100 atoms): 890 s on 16 vCPUs (AMD EPYC)."]}